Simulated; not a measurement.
{"series": "Ions by the loss of OH from Sc(OH)ₙ, in the gas", "what_changes": "the number of OH ligands, n", "about": "These values are gathered from the members' own records, and the series may have further members that aren't given here. A pair of members is compared in the methods that have both. The methods disagree on it if two put it in opposite orders, each by more than any stated margin, and it's otherwise too close to tell if one is within that margin. Signs are counted likewise. A percentage is null where the mean size is within the margin. Agreement between methods doesn't show that they're right.", "quantities": [{"quantity": "the threshold at 0 K of dissociative attachment, with the electron on what is lost, in eV", "methods_and_checks": ["A threshold is the least energy that an electron has to bring for the parts at rest, with no barrier or resonance calculated, and a negative one means that the step gives out energy. Single points in PySCF, in a triple-zeta basis with diffuse functions (quadruple zeta for CCSD(T)), on ωB97X-D3(BJ) structures, with a shared spin–orbit shift and, unless the value is vertical, zero-point energy. A member may never have been made. Each ion has the lowest form that any start reached. Other isomers weren't searched for, and may lie lower. Thresholds of attachment aren't checked against measurements."], "members": [{"member": "e⁻ + Sc(OH) → Sc + OH⁻", "note": "In ωB97M-V, Sc(OH) is a mixture of spins (⟨S²⟩ is 0.17, against 0.00 for a pure singlet), and no energy is corrected for that.", "ωB97M-V": 3.13, "PBE0-D3(BJ)": 3.29, "r²SCAN-D4": 3.51, "B2GP-PLYP-D3(BJ)": 3.16, "CCSD(T)": 3.33}, {"member": "e⁻ + Sc(OH)2 → Sc(OH) + OH⁻", "note": "In ωB97M-V, Sc(OH) is a mixture of spins (⟨S²⟩ is 0.17, against 0.00 for a pure singlet), and no energy is corrected for that.", "ωB97M-V": 3.35, "PBE0-D3(BJ)": 3.57, "r²SCAN-D4": 3.6, "B2GP-PLYP-D3(BJ)": 3.48, "CCSD(T)": 3.36}, {"member": "e⁻ + Sc(OH)3 → Sc(OH)2 + OH⁻", "ωB97M-V": 3.72, "PBE0-D3(BJ)": 3.68, "r²SCAN-D4": 3.71, "B2GP-PLYP-D3(BJ)": 3.71, "CCSD(T)": 3.78}], "agreement": {"margin": 0.05, "all methods": {"on_each_member's_sign": {"agree": 3, "disagree": 0}, "on_each_pair's_order": {"agree": 2, "disagree": 0, "too_close_to_tell": 1}}, "PBE0-D3(BJ) against ωB97M-V": {"on_each_member's_sign": {"agree": 3, "disagree": 0}, "on_each_pair's_order": {"agree": 3, "disagree": 0}, "mean_difference": 0.113, "mean_absolute_difference_as_percent_of_the_mean_size": 4.1, "mean_absolute_difference_in_changes_between_members_as_percent_of_their_mean_size": 44.1}, "r²SCAN-D4 against ωB97M-V": {"on_each_member's_sign": {"agree": 3, "disagree": 0}, "on_each_pair's_order": {"agree": 3, "disagree": 0}, "mean_difference": 0.207, "mean_absolute_difference_as_percent_of_the_mean_size": 6.3, "mean_absolute_difference_in_changes_between_members_as_percent_of_their_mean_size": 66.1}, "B2GP-PLYP-D3(BJ) against ωB97M-V": {"on_each_member's_sign": {"agree": 3, "disagree": 0}, "on_each_pair's_order": {"agree": 3, "disagree": 0}, "mean_difference": 0.05, "mean_absolute_difference_as_percent_of_the_mean_size": 1.7, "mean_absolute_difference_in_changes_between_members_as_percent_of_their_mean_size": 23.7}, "CCSD(T) against ωB97M-V": {"on_each_member's_sign": {"agree": 3, "disagree": 0}, "on_each_pair's_order": {"agree": 2, "disagree": 0, "too_close_to_tell": 1}, "mean_difference": 0.09, "mean_absolute_difference_as_percent_of_the_mean_size": 2.6, "mean_absolute_difference_in_changes_between_members_as_percent_of_their_mean_size": 32.2}}}, {"quantity": "the threshold at 0 K of dissociative ionisation, in eV", "methods_and_checks": ["A threshold is the least energy that an electron has to bring for the parts at rest, with no barrier or resonance calculated, and a negative one means that the step gives out energy. Single points in PySCF, in a triple-zeta basis with diffuse functions (quadruple zeta for CCSD(T)), on ωB97X-D3(BJ) structures, with a shared spin–orbit shift and, unless the value is vertical, zero-point energy. A member may never have been made. Each ion has the lowest form that any start reached. Other isomers weren't searched for, and may lie lower. The check that follows covers only the members that are marked as within it. On 16 measured thresholds of dissociative ionisation (of halomethanes, three hydrides and three carbonyls), ωB97M-V is off by a mean of 0.25 eV (2.1%), which passes the limit of 3% that was set beforehand, as do its trends."], "members": [{"member": "e⁻ + Sc(OH) → Sc⁺ + OH + 2 e⁻", "note": "ωB97M-V is 0.36 eV from CCSD(T) for this value, so the main value is unsure. In ωB97M-V, Sc(OH) is a mixture of spins (⟨S²⟩ is 0.17, against 0.00 for a pure singlet), and no energy is corrected for that. Its own record has more doubts.", "ωB97M-V": 11.31, "PBE0-D3(BJ)": 11.21, "r²SCAN-D4": 11.25, "B2GP-PLYP-D3(BJ)": 11.36, "CCSD(T)": 11.67}, {"member": "e⁻ + Sc(OH)2 → Sc(OH)⁺ + OH + 2 e⁻", "note": "ωB97M-V is 0.48 eV from CCSD(T) for this value, so the main value is unsure.", "ωB97M-V": 11.22, "PBE0-D3(BJ)": 11.24, "r²SCAN-D4": 11.34, "B2GP-PLYP-D3(BJ)": 11.51, "CCSD(T)": 11.7}, {"member": "e⁻ + Sc(OH)3 → Sc(OH)2⁺ + OH + 2 e⁻", "ωB97M-V": 11.38, "PBE0-D3(BJ)": 11.24, "r²SCAN-D4": 11.22, "B2GP-PLYP-D3(BJ)": 11.48, "CCSD(T)": 11.61}], "agreement": {"margin": 0.05, "all methods": {"on_each_member's_sign": {"agree": 3, "disagree": 0}, "on_each_pair's_order": {"agree": 0, "disagree": 3}}, "PBE0-D3(BJ) against ωB97M-V": {"on_each_member's_sign": {"agree": 3, "disagree": 0}, "on_each_pair's_order": {"agree": 0, "disagree": 0, "too_close_to_tell": 3}, "mean_difference": -0.0733, "mean_absolute_difference_as_percent_of_the_mean_size": 0.8, "mean_absolute_difference_in_changes_between_members_as_percent_of_their_mean_size": 100.0}, "r²SCAN-D4 against ωB97M-V": {"on_each_member's_sign": {"agree": 3, "disagree": 0}, "on_each_pair's_order": {"agree": 0, "disagree": 2, "too_close_to_tell": 1}, "mean_difference": -0.0333, "mean_absolute_difference_as_percent_of_the_mean_size": 1.0, "mean_absolute_difference_in_changes_between_members_as_percent_of_their_mean_size": 175.0}, "B2GP-PLYP-D3(BJ) against ωB97M-V": {"on_each_member's_sign": {"agree": 3, "disagree": 0}, "on_each_pair's_order": {"agree": 1, "disagree": 1, "too_close_to_tell": 1}, "mean_difference": 0.147, "mean_absolute_difference_as_percent_of_the_mean_size": 1.3, "mean_absolute_difference_in_changes_between_members_as_percent_of_their_mean_size": 150.0}, "CCSD(T) against ωB97M-V": {"on_each_member's_sign": {"agree": 3, "disagree": 0}, "on_each_pair's_order": {"agree": 0, "disagree": 2, "too_close_to_tell": 1}, "mean_difference": 0.357, "mean_absolute_difference_as_percent_of_the_mean_size": 3.2, "mean_absolute_difference_in_changes_between_members_as_percent_of_their_mean_size": 156.2}}}, {"quantity": "the threshold at 0 K of dissociative attachment, with the electron on what remains, in eV", "methods_and_checks": ["A threshold is the least energy that an electron has to bring for the parts at rest, with no barrier or resonance calculated, and a negative one means that the step gives out energy. Single points in PySCF, in a triple-zeta basis with diffuse functions (quadruple zeta for CCSD(T)), on ωB97X-D3(BJ) structures, with a shared spin–orbit shift and, unless the value is vertical, zero-point energy. A member may never have been made. Each ion has the lowest form that any start reached. Other isomers weren't searched for, and may lie lower. Thresholds of attachment aren't checked against measurements."], "members": [{"member": "e⁻ + Sc(OH)2 → Sc(OH)⁻ + OH", "ωB97M-V": 4.57, "PBE0-D3(BJ)": 4.56, "r²SCAN-D4": 4.68, "B2GP-PLYP-D3(BJ)": 4.79, "CCSD(T)": 4.76}, {"member": "e⁻ + Sc(OH)3 → Sc(OH)2⁻ + OH", "ωB97M-V": 4.79, "PBE0-D3(BJ)": 4.71, "r²SCAN-D4": 4.86, "B2GP-PLYP-D3(BJ)": 4.82, "CCSD(T)": 4.75}], "agreement": {"margin": 0.05, "all methods": {"on_each_member's_sign": {"agree": 2, "disagree": 0}, "on_each_pair's_order": {"agree": 0, "disagree": 0, "too_close_to_tell": 1}}, "PBE0-D3(BJ) against ωB97M-V": {"on_each_member's_sign": {"agree": 2, "disagree": 0}, "on_each_pair's_order": {"agree": 1, "disagree": 0}, "mean_difference": -0.045, "mean_absolute_difference_as_percent_of_the_mean_size": 1.0, "mean_absolute_difference_in_changes_between_members_as_percent_of_their_mean_size": 31.8}, "r²SCAN-D4 against ωB97M-V": {"on_each_member's_sign": {"agree": 2, "disagree": 0}, "on_each_pair's_order": {"agree": 1, "disagree": 0}, "mean_difference": 0.09, "mean_absolute_difference_as_percent_of_the_mean_size": 1.9, "mean_absolute_difference_in_changes_between_members_as_percent_of_their_mean_size": 18.2}, "B2GP-PLYP-D3(BJ) against ωB97M-V": {"on_each_member's_sign": {"agree": 2, "disagree": 0}, "on_each_pair's_order": {"agree": 0, "disagree": 0, "too_close_to_tell": 1}, "mean_difference": 0.125, "mean_absolute_difference_as_percent_of_the_mean_size": 2.7, "mean_absolute_difference_in_changes_between_members_as_percent_of_their_mean_size": 86.4}, "CCSD(T) against ωB97M-V": {"on_each_member's_sign": {"agree": 2, "disagree": 0}, "on_each_pair's_order": {"agree": 0, "disagree": 0, "too_close_to_tell": 1}, "mean_difference": 0.075, "mean_absolute_difference_as_percent_of_the_mean_size": 2.5, "mean_absolute_difference_in_changes_between_members_as_percent_of_their_mean_size": 104.5}}}]}